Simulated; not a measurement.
{"formula": "CdMoTeO6", "space_group": "P-42_1m", "property": "relaxed structure and ground state", "method": {"name": "r²SCANh", "program": "dft", "in_general": "The crystal is relaxed with density functional theory in a plane-wave PAW code, using r²SCANh, a hybrid of r²SCAN with a tenth of exact exchange, with spin. DFT starts from a learned potential's guess (PET-MAD or PET-OMat) where that lies near the starting structure, and from the starting structure too where the guess goes far. A few collinear magnetic orders are tried wherever a moment survives, and the relaxation keeps the starting symmetry unless such an order lowers it. All this is at 0 K, for perfectly ordered crystals, without zero-point energy, spin–orbit coupling, a Hubbard U or long-range dispersion forces. Here r²SCAN relaxes each crystal first and searches its magnetic orders. r²SCANh then relaxes it again on a coarser k-mesh, and its energy is corrected to the usual mesh by the change that r²SCAN shows between the two. That leaves an error of about 2 meV per atom in an insulator, and up to 20 in a metal. Where both functionals give a crystal no moments and a gap of over 0.15 eV, and r²SCAN shows that the coarser mesh displaces its structure, that is corrected in the same way."}, "structure": {"cell": {"a": 5.27, "c": 9.133}, "sites": [["Cd", "2a", 0, 0, 0], ["Mo", "2c", 0, 0.5, 0.3128], ["Te", "2c", 0, 0.5, 0.7432], ["O", "4e", 0.181, 0.681, 0.4262], ["O", "4e", 0.2822, 0.7822, 0.7872], ["O", "4e", 0.3082, 0.8082, 0.1231]], "relaxed_in": "r²SCANh", "starting_structure": "a measured one from the Crystallography Open Database", "before_relaxation": {"space_group": "P-42_1m", "cell": {"a": 5.286, "c": 9.066}, "sites": [["Cd", "2a", 0, 0, 0], ["Mo", "2c", 0, 0.5, 0.314], ["Te", "2c", 0, 0.5, 0.7424], ["O", "4e", 0.1803, 0.6803, 0.4299], ["O", "4e", 0.2821, 0.7821, 0.7872], ["O", "4e", 0.309, 0.809, 0.1231]]}}, "values": {"volume_Å3_per_atom": 14.09, "density_g_per_cm3": 5.65, "formation_energy_eV_per_atom": -1.616, "band_gap_eV": 4.3, "least_direct_gap_eV": 4.4, "magnetic_order": "none"}, "measured": ["Measured at an unlisted temperature: a = 5.286 Å and c = 9.066 Å (Zhao et al., Journal of Materials Chemistry C, 2013; COD 7233205). The relaxed volume is 0.1% larger. In the measured cell, the relaxed fractional coordinates put every atom within 0.04 Å of its measured place."], "notes_on_the_results": {"notes": ["Relaxed CdMoTeO₆: space group P-42_1m, 18 atoms in the primitive cell, 14.09 Å³ per atom, 5.65 g/cm³", "Neighbours: Cd has 8 O (4 at 2.22 and 4 at 2.70 Å). Mo has 4 O (2 at 1.70 and 2 at 1.86 Å) [MoO₄ tetrahedron, angles 105 to 121°]. Te has 4 O (2 at 1.88 and 2 at 2.14 Å, the nearest two 99° apart). O1 has 1 Mo at 1.70 Å. O2 has 1 Mo at 1.86 Å, 1 Te at 2.14 Å (Mo–O–Te 140°) and 2 Cd at 2.70 Å. O3 has 1 Te at 1.88 Å and 2 Cd at 2.22 Å. The shortest Cd–Cd distance is 3.73 Å and Cd–Mo 3.89 Å.", "The strongest bonds, judged by their lengths, form layers, and the shortest contact between those is O–O at 3.05 Å.", "Formation energy: −1.616 eV per atom, from hcp Cd (space group P6_3/mmc), bcc Mo (space group Im-3m), trigonal Te (space group P3_121) and O₂ molecules.", "Magnetism: no moments.", "r²SCAN had relaxed the crystal to 14.17 Å³ per atom.", "Band gap (r²SCANh): 4.30 eV, indirect, from A to a point near k = (0.46, 0, 0.5). The least direct gap is 4.40 eV, at a point near k = (0.46, 0, 0.5). On this structure r²SCAN's gap is 3.59 eV, from a point near k = (0.45, 0.42, 0.5) to a point near k = (0.46, 0, 0.5), and its least direct gap is 3.68 eV. Here k is in the reciprocal axes of the conventional cell."]}, "run_times": {"this_calculation": ["r²SCAN single point, 3 runs (18 atoms): from 7 s (18 k-points) to 25 s (150 k-points) on 4 vCPUs (AMD EPYC), summing to 44 s.", "r²SCAN relaxation (18 atoms, 36 k-points, 7 steps): 16 s on 4 vCPUs (AMD EPYC).", "r²SCAN relaxation (18 atoms, 150 k-points, 2 steps): 17 s on 16 vCPUs (Intel Xeon).", "r²SCANh relaxation (18 atoms, 18 k-points, 8 steps): 44 s on 16 vCPUs (AMD EPYC).", "r²SCAN single point with band energies, 3 runs (18 atoms, 36 k-points): from 16 s (bands at 35 k-points) to 32 s (bands at 44 k-points) on 4 vCPUs (AMD EPYC), summing to 68 s.", "r²SCANh single point with band energies (18 atoms, 18 k-points, bands at 3 k-points): 13 s on 16 vCPUs (AMD EPYC).", "Together these used 28 vCPU-minutes."]}}